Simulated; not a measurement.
{"formula": "NiCu", "space_group": "Pmmn", "property": "orbital make-up of the electronic states", "method": {"name": "r²SCAN, with Löwdin's projections of the states", "program": "our DFT code", "known_error": "In our tests on 61 crystals, our DFT code and VASP agreed within 0.05 eV on a centre and 1 point on a share nine times in ten, but another choice of orbitals often changes a share by 10 to 60% of itself, and typically moves a centre by 0.1 eV, or by 0.3 for an early metal's d and 0.7 for a metal's p."}, "notes": ["Our DFT code projects the states on free atoms' orbitals, made orthogonal by Löwdin's method, and our own script averages over energy, so counts and shares are approximate.", "A shell's centre is the mean energy of the middle 80% of its filled states, over all its element's atoms, and its marks are the means around their 10% and 90% points. Its count includes its share of the bonds, so a formally empty shell has one too.", "Energies are from the Fermi level, and states are counted down to −12 eV. A shell may have gaps between its marks, so its centre is a mean and needn't be a level. Weight in a distant band can pull a mark far out, and the centre too.", "Densities of states are of both spins, and are converged to about 5%, except beside narrow peaks and in dips. Those at the Fermi level are averaged over about 0.1 eV, so beside a steep edge they take in its tail.", "The rest of the states lies in shells that aren't named, such as most elements' outer s, or in no orbital, as between the atoms. Most metals' empty p shells aren't projected on, so their neighbours' counts and shares take in part of that weight.", "The remaining notes are on the crystal's structure and ground state.", "r²SCAN can give a metal moments that are too large, or that the real one lacks, and can choose the wrong order."], "caution": "The crystal's structure or ground state is in some doubt; see the notes after the results.", "structure": {"origin_choice": 2, "cell": {"a": 2.483, "b": 4.08, "c": 4.314}, "sites": [["Ni", "2a", 0.25, 0.25, 0.0724], ["Cu", "2b", 0.25, 0.75, 0.4207]], "relaxed_in": "r²SCAN", "starting_structure": "a calculated one from the Alexandria database"}, "values": {"filled_shells": {"Ni 3d": {"electrons_per_atom": 8.9, "centre_eV": -1.84, "lower_mark_eV": -3.9, "upper_mark_eV": -0.5}, "Cu 3d": {"electrons_per_atom": 9.8, "centre_eV": -2.99, "lower_mark_eV": -4.5, "upper_mark_eV": -1.3}}, "states_at_the_fermi_level_per_eV_per_atom": 0.9, "mean_states_per_eV_per_atom_in_ranges_from_the_fermi_level": {"−1.5 to 0 eV": 1.81, "−0.3 to 0 eV": 1.13, "0 to 0.3 eV": 0.76, "0 to 1.5 eV": 0.44}, "shares_at_the_fermi_level_percent": {"Ni 3d": 80, "Cu 3d": 8, "the rest": 12}, "states_at_the_fermi_level_per_eV_per_atom_of_its_element": {"Ni 3d": 1.43, "Cu 3d": 0.15}}, "ground_state": {"method": "r²SCAN", "program": "our DFT code", "energy_above_hull_meV_per_atom": 62, "magnetic_order": "ferromagnetic", "kind_of_order_is_decided_in_this_method": false}, "notes_on_the_results": {"notes": ["Within 1.5 eV of the Fermi level the density of states, per eV and atom and averaged over about 0.1 eV, is highest (2.48) at −0.90 eV. Within 1.5 eV of the Fermi level it is lowest (0.28) at the upper end of that range.", "The remaining notes are on the crystal's structure and ground state.", "Another structure of this formula, one from the Materials Project in space group R-3m, lies 23 meV per atom below the crystal.", "The magnetic order is undecided, since the lowest states are too close to rank with confidence."]}, "run_times": {"this_property": ["Our DFT code, r²SCAN single point with density of states (4 atoms, 1,008 k-points, 6,240-point k-mesh for the density of states, spin-polarised): 24 s on 16 vCPUs (AMD EPYC)."]}}